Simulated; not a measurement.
{"series": "XPS lines: the O vacancy in a stack of SiO₂ on strained Si₀.₅Ge₀.₅(001), by its depth at interface 1, strained Si₀.₅Ge₀.₅(001) under SiO₂", "what_changes": "its depth. The atom with the hole differs too, as each member says", "about": "These values are gathered from the members' own records, and the series may have further members that aren't given here. A pair of members is compared in the methods that have both. The methods disagree on it if two put it in opposite orders, each by more than any stated margin, and it's otherwise too close to tell if one is within that margin. Signs are counted likewise. A percentage is null where the mean size is within the margin. Agreement between methods doesn't show that they're right.", "quantities": [{"quantity": "the change that the defect makes in an atom's O 1s binding energy, in eV, with the defect in charge 0", "methods_and_checks": ["XPS binding energies by ΔSCF in VASP 6.6.1, with plane waves to 420 eV and PAW potentials, in the screened hybrid HSE06, the meta-GGA r²SCAN and the GGA PBEsol, each self-consistent. A binding energy is the total energy with one core electron taken from one atom, less the ground state's, with the atoms held. The valence electrons relax about the hole. The hole is spherical and has no spin, and the other core electrons are frozen, so there are no multiplets, spin–orbit splittings, satellites or widths. The structures were relaxed beforehand in our DFT code's HSE06. The runs have the one k-point (¼, ¼, ¼). The electron leaves the cell, and the hole's periodic images are removed by this study's own solution of Komsa and Pasquarello's model, with the layers' calculated optical permittivities. That leaves a lone hole at its nearest interface, with the thick layer on each side going on for ever, and with any layer of under 8.5 Å between them as it is. No layer has free carriers. The defect has the lowest form that a search found near its site, from starts that were built by rule or proposed by learned potentials. It's named as it was built, and its bonds show what it became. Only a few of the added and near atoms have a hole. Most near ones were picked for a bond to an added atom or for the largest change of their potential in our DFT code, so they aren't typical. Each charge has the spin that a search for lower electronic states found in our DFT code, and keeps it with the hole. Of the charges that stayed at the defect, those given are up to three that HSE06 has lowest as the Fermi level crosses the gap of Si₀.₅Ge₀.₅, with the one at its top, and the neutral one of a bare O vacancy. None under −4 was tried, and those over +4 only for some impurities and added protons. The defect's own images are removed by that model too, with static permittivities, and its cell is lined up with the clean stack at the far atoms. Each binding energy is calculated as a difference from the same line in a gas, and put on an absolute scale by the measured O 1s at 539.9 eV in H₂O (as given in Huang, J. Chem. Theory Comput., 20, 7990, 2024). A shift uses no measured value. The valence edge of Si₀.₅Ge₀.₅ is its bulk's, at the layer's middle in the clean stack, in each functional's own bands, and a crystal's includes spin–orbit coupling. Its distance from this cell's last filled level is our DFT code's, with r²SCAN's for PBEsol. A measurement from the Fermi level is higher by that level's height over the edge. Against measurements, this study's HSE06 values (r²SCAN's at metals) were off on average by 0.32 eV (28.4%) in 55 shifts of atoms at interfaces or defects (with the right sign in 50 of the 51 of 0.3 eV or more), 0.33 eV (12.1%) in 16 shifts between layers (with the right sign in 16 of the 16 of 0.3 eV or more) and 0.42 eV (42% of a typical shift of 1 eV) in 38 lines counted from another element's or from a metal's Fermi level. Our marks are 25% with nine right signs in ten for each of the first two groups, and 0.5 eV for the third. By those, the first misses. Without GeO₂'s values, whose miss led us to change Ge's PAW file, the first group was 0.29 eV (26.6%) off, and the first misses. 49 more measured values have no calculated one. A measured peak's assignment to a bonding is itself often inferred, and some were measured on another shell, as Ga's and Ge's 3d. Of the shifts in the first two groups, O's 12 were 0.50 eV (32.1%) off. As a test of the frozen core, HSE06's shifts between gas molecules were set against all-electron ΔSCF in PySCF: O 1s was, on average over 15 shifts, 0.02 eV (1%) off. Each value is one atom's, in one small model, and atoms of one bonding differ by a few tenths of an eV in a glass. The core is frozen but for the hole."], "members": [{"member": "a vacancy of O (built at O208), 0.4 Å into the Si₀.₅Ge₀.₅ from interface 1: O200, 3.3 Å from the defect's centre, with bonds to two Si", "HSE06": 0.04, "r²SCAN": 0.03, "PBEsol": 0.03}, {"member": "a vacancy of O (built at O204), 2.7 Å into the amorphous SiO₂ from interface 1: O192, 2.5 Å from the defect's centre, with bonds to two Si", "HSE06": -0.31, "r²SCAN": -0.31, "PBEsol": -0.31}], "agreement": {"margin": 0.1, "all methods": {"on_each_member's_sign": {"agree": 1, "disagree": 0, "too_close_to_tell": 1}, "on_each_pair's_order": {"agree": 1, "disagree": 0}}, "r²SCAN against HSE06": {"on_each_member's_sign": {"agree": 1, "disagree": 0, "too_close_to_tell": 1}, "on_each_pair's_order": {"agree": 1, "disagree": 0}, "mean_difference": -0.005, "mean_absolute_difference_as_percent_of_the_mean_size": 2.9, "mean_absolute_difference_in_changes_between_members_as_percent_of_their_mean_size": 2.9}, "PBEsol against HSE06": {"on_each_member's_sign": {"agree": 1, "disagree": 0, "too_close_to_tell": 1}, "on_each_pair's_order": {"agree": 1, "disagree": 0}, "mean_difference": -0.005, "mean_absolute_difference_as_percent_of_the_mean_size": 2.9, "mean_absolute_difference_in_changes_between_members_as_percent_of_their_mean_size": 2.9}}}, {"quantity": "the change that the defect makes in an atom's Si 2p binding energy, in eV, with the defect in charge 0", "methods_and_checks": ["XPS binding energies by ΔSCF in VASP 6.6.1, with plane waves to 420 eV and PAW potentials, in the screened hybrid HSE06, the meta-GGA r²SCAN and the GGA PBEsol, each self-consistent. A binding energy is the total energy with one core electron taken from one atom, less the ground state's, with the atoms held. The valence electrons relax about the hole. The hole is spherical and has no spin, and the other core electrons are frozen, so there are no multiplets, spin–orbit splittings, satellites or widths. The structures were relaxed beforehand in our DFT code's HSE06. The runs have the one k-point (¼, ¼, ¼). The electron leaves the cell, and the hole's periodic images are removed by this study's own solution of Komsa and Pasquarello's model, with the layers' calculated optical permittivities. That leaves a lone hole at its nearest interface, with the thick layer on each side going on for ever, and with any layer of under 8.5 Å between them as it is. No layer has free carriers. The defect has the lowest form that a search found near its site, from starts that were built by rule or proposed by learned potentials. It's named as it was built, and its bonds show what it became. Only a few of the added and near atoms have a hole. Most near ones were picked for a bond to an added atom or for the largest change of their potential in our DFT code, so they aren't typical. Each charge has the spin that a search for lower electronic states found in our DFT code, and keeps it with the hole. Of the charges that stayed at the defect, those given are up to three that HSE06 has lowest as the Fermi level crosses the gap of Si₀.₅Ge₀.₅, with the one at its top, and the neutral one of a bare O vacancy. None under −4 was tried, and those over +4 only for some impurities and added protons. The defect's own images are removed by that model too, with static permittivities, and its cell is lined up with the clean stack at the far atoms. Each binding energy is calculated as a difference from the same line in a gas, and put on an absolute scale by the measured Si 2p at 107.3 eV in SiH₄ (as given in Ozaki, arXiv:1607.05544, 2016). A shift uses no measured value. The valence edge of Si₀.₅Ge₀.₅ is its bulk's, at the layer's middle in the clean stack, in each functional's own bands, and a crystal's includes spin–orbit coupling. Its distance from this cell's last filled level is our DFT code's, with r²SCAN's for PBEsol. A measurement from the Fermi level is higher by that level's height over the edge. Against measurements, this study's HSE06 values (r²SCAN's at metals) were off on average by 0.32 eV (28.4%) in 55 shifts of atoms at interfaces or defects (with the right sign in 50 of the 51 of 0.3 eV or more), 0.33 eV (12.1%) in 16 shifts between layers (with the right sign in 16 of the 16 of 0.3 eV or more) and 0.42 eV (42% of a typical shift of 1 eV) in 38 lines counted from another element's or from a metal's Fermi level. Our marks are 25% with nine right signs in ten for each of the first two groups, and 0.5 eV for the third. By those, the first misses. Without GeO₂'s values, whose miss led us to change Ge's PAW file, the first group was 0.29 eV (26.6%) off, and the first misses. 49 more measured values have no calculated one. A measured peak's assignment to a bonding is itself often inferred, and some were measured on another shell, as Ga's and Ge's 3d. Of the shifts in the first two groups, Si's 36 were 0.20 eV (10.8%) off. As a test of the frozen core, HSE06's shifts between gas molecules were set against all-electron ΔSCF in PySCF: Si 2p was, on average over 5 shifts, 0.26 eV (12%) too large. Each value is one atom's, in one small model, and atoms of one bonding differ by a few tenths of an eV in a glass. The core is frozen but for the hole."], "members": [{"member": "a vacancy of O (built at O208), 0.4 Å into the Si₀.₅Ge₀.₅ from interface 1: Si98, 1.4 Å from the defect's centre, with bonds to two Si, one Ge and one O", "HSE06": -0.56, "r²SCAN": -0.62, "PBEsol": -0.54}, {"member": "a vacancy of O (built at O208), 0.4 Å into the Si₀.₅Ge₀.₅ from interface 1: Si99, 1.4 Å from the defect's centre, with bonds to two Si, one Ge and one O", "HSE06": -0.61, "r²SCAN": -0.66, "PBEsol": -0.57}, {"member": "a vacancy of O (built at O204), 2.7 Å into the amorphous SiO₂ from interface 1: Si131, 1.5 Å from the defect's centre, with bonds to three O and one Si", "HSE06": -0.63, "r²SCAN": -0.69, "PBEsol": -0.6}, {"member": "a vacancy of O (built at O204), 2.7 Å into the amorphous SiO₂ from interface 1: Si134, 1.2 Å from the defect's centre, with bonds to three O and one Si", "HSE06": -0.72, "r²SCAN": -0.78, "PBEsol": -0.69}], "agreement": {"margin": 0.1, "all methods": {"on_each_member's_sign": {"agree": 4, "disagree": 0}, "on_each_pair's_order": {"agree": 2, "disagree": 0, "too_close_to_tell": 4}}, "r²SCAN against HSE06": {"on_each_member's_sign": {"agree": 4, "disagree": 0}, "on_each_pair's_order": {"agree": 2, "disagree": 0, "too_close_to_tell": 4}, "mean_difference": -0.0575, "mean_absolute_difference_as_percent_of_the_mean_size": 9.1, "mean_absolute_difference_in_changes_between_members_as_percent_of_their_mean_size": null}, "PBEsol against HSE06": {"on_each_member's_sign": {"agree": 4, "disagree": 0}, "on_each_pair's_order": {"agree": 2, "disagree": 0, "too_close_to_tell": 4}, "mean_difference": 0.03, "mean_absolute_difference_as_percent_of_the_mean_size": 4.8, "mean_absolute_difference_in_changes_between_members_as_percent_of_their_mean_size": null}}}]}